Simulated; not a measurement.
{"formula": "CdGa2Te4", "space_group": "I-4", "property": "effective masses", "method": {"name": "r²SCAN+rVV10 without spin–orbit coupling or phonons, as the bare bands' conductivity masses, averaged over each edge's carriers at 300 K", "program": "The DFT code and BoltzTraP2 26.3.1", "known_error": "In our tests against HSE06 with spin–orbit coupling, r²SCAN's mean masses were 8% off for the electrons of 12 semiconductors and 13% off for the holes of nine, which were mostly too light."}, "notes": ["A carrier's mass is the harmonic mean over directions.", "The distance to the next band is the least at one k-point, among the states within 0.1 eV of the edge.", "Spin–orbit coupling on its heavy atoms can change the masses markedly.", "Spin–orbit coupling splits a degenerate valence top, and can make the holes' density-of-states mass lighter.", "Coordinates of k are in the reciprocal axes of the conventional cell.", "The remaining notes are on the crystal's structure and ground state.", "The gap in r²SCAN+rVV10 is typically 20 to 30% too narrow, by our tests.", "With spin–orbit coupling a gap in r²SCAN+rVV10 is usually too narrow, so it needn't be nearer the real one than the gap without."], "caution": "Some of these results are doubtful; see the notes after them.", "values": {"electron_mass_mₑ": 0.36, "electron_masses_by_direction_mₑ": {"in the ab plane": 0.4, "along c": 0.3}, "electron_density_of_states_mass_mₑ": 0.4, "effective_density_of_conduction_states_at_300_K_per_cm3": 6.4e+18, "conduction_bottom_at": "zone-boundary point k = (0, 0, 1)", "distance_to_the_next_conduction_band_eV": 0.09, "hole_mass_mₑ": 0.58, "hole_masses_by_direction_mₑ": {"in the ab plane": 0.57, "along c": 0.6}, "hole_density_of_states_mass_mₑ": 1.2, "effective_density_of_valence_states_at_300_K_per_cm3": 3.3e+19, "valence_top_at": "Γ", "distance_to_the_next_valence_band_eV": 0.0}, "structure": {"cell": {"a": 6.166, "c": 11.767}, "sites": [["Cd", "2a", 0, 0, 0], ["Ga", "2b", 0, 0, 0.5], ["Ga", "2c", 0, 0.5, 0.25], ["Te", "8g", 0.2238, 0.2481, 0.6386]], "relaxed_in": "r²SCAN+rVV10", "starting_structure": "a measured one from the Crystallography Open Database"}, "ground_state": {"method": "r²SCAN+rVV10", "program": "dft", "energy_above_hull_meV_per_atom": 0, "magnetic_order": "none"}, "notes_on_the_results": {"notes": ["Two bands meet at the valence top.", "HSE06 puts the conduction bottom at Γ, so the electrons' masses may differ from these."]}, "run_times": {"this_property": ["r²SCAN+rVV10 single point with band energies (7 atoms, 4×4×4 k-mesh, bands at 39 k-points): 19 s on 4 vCPUs (AMD EPYC).", "r²SCAN+rVV10 single point with band energies, 5 runs (7 atoms, 4×4×4 k-mesh): from 12 s to 17 s (both of those: bands at 320 k-points) on 16 vCPUs (AMD EPYC), summing to 79 s.", "BoltzTraP2, band interpolation and Boltzmann transport (7 atoms, 5 bands, 796 irreducible k-points): 24 s on 4 vCPUs (AMD EPYC).", "Together these used 24 vCPU-minutes."]}}